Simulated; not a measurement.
{"formula": "LiSm2MnS5", "space_group": "Cmc2_1", "property": "magnetic ground state among collinear orders", "method": {"name": "r²SCAN", "program": "our DFT code", "known_error": "On insulators without a U in our tests, it told rightly whether a magnet has a net moment or is an antiferromagnet in 124 of 135, missed measured ordered moments by 0.4 μB on average, and gave an order to 9 of 22 that really have none. Its competing phases and elements may have used any of our builds. Put on one zero, their energies agreed within 0.13 meV per atom in nine of ten, but about one magnetic run in fifty ended in another state."}, "notes": ["The moments are spins alone, and a site's is that within a sphere whose radius is about 0.4 of its atom's shortest bond.", "A label such as S5 counts that element's sites, in the structure's order.", "Sm is calculated as trivalent, with its 4f electrons held in the core, so their moment and levels are left out. Its PAW file is pslibrary's, regenerated with an added f projector that was set by agreement with VASP.", "Sm's empty 4f level may really lie below the conduction band, and narrow the gap."], "caution": "Some of these results are doubtful; see the notes after them.", "structure": {"cell": {"a": 3.889, "b": 16.977, "c": 10.678}, "sites": [["Li", "4a", 0, 0.2225, 0], ["Sm", "4a", 0, 0.1119, 0.3068], ["Sm", "4a", 0, 0.1228, 0.6877], ["Mn", "4a", 0, 0.4075, 0.487], ["S", "4a", 0, 0.0326, 0.0631], ["S", "4a", 0, 0.2993, 0.3421], ["S", "4a", 0, 0.3138, 0.6511], ["S", "4a", 0, 0.3585, 0.9988], ["S", "4a", 0, 0.4819, 0.3015]], "relaxed_in": "r²SCAN", "starting_structure": "a calculated one from the Alexandria database"}, "values": {"magnetic_order_without_4f_moments": "antiferromagnetic", "kind_of_order_is_decided_in_this_method": true, "net_moment_without_4f_moments_μB_per_formula_unit": 0.0, "site_moments_without_4f_moments_μB": {"Mn": [3.46, -3.46], "S5": [0.05, -0.05]}, "list_of_orders": [{"order": "the ground state's order (spins opposed in all of the Mn–Mn pairs at 3.91 Å, all at 6.21 Å and half at 7.78 Å)", "energy_meV_per_magnetic_atom": -51}, {"order": "spins opposed in all of the Mn–Mn pairs at 3.91 Å, half at 6.21 Å and half at 7.78 Å", "energy_meV_per_magnetic_atom": -46}, {"order": "spins opposed in all of the Mn–Mn pairs at 3.91 Å, none at 6.21 Å and half at 7.78 Å", "energy_meV_per_magnetic_atom": -42}, {"order": "parallel spins", "energy_meV_per_magnetic_atom": 0}]}, "ground_state": {"method": "r²SCAN", "program": "our DFT code", "energy_above_hull_meV_per_atom": 0}, "notes_on_the_results": {"notes": ["By their coarse meshes of k-points, the list's energies can be several meV off.", "Spins are opposed in all of the Mn–Mn pairs at 3.89 Å. The spins form alternating (112) layers, 3.1 Å apart.", "This is the lowest state found from eight collinear starts. The list's distances and energies, per Mn, are from rougher runs with fewer k-points, on the structure relaxed from parallel spins. With the two compared states relaxed and with the full k-points, this state lies 55 meV per Mn below parallel spins. The list leaves out further states, from +7.0 up. In the list, the state at 0 is a metal.", "Without a U, the gap in r²SCAN of a compound with moments on an open d shell can be several times too narrow."]}}